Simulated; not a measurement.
{"material": "amorphous SiO₂/largely crystalline HfO₂ with an oxide layer of 75% La and 25% Dy", "family": "dipole layers between amorphous silica and largely crystalline hafnia", "design": {"dopant": "La", "codopant": "Dy", "share": 25}, "added_cations_1e14_per_cm2": {"Dy": 1.81, "La": 5.44}, "method": "Learned potentials made this structure. NEP89 quenched the two films, and PET-MAD relaxed them, and then, with every mass set to 25 u, melted the middle of the stack at 5000 K, held it at 3200 K for 4.5 ps, cooled it to 1400 K in 9 ps and then to 100 K, and relaxed it. r²SCAN in our DFT code at 500 eV (PAW, Γ point, dipole correction) then relaxed it for up to 12 steps, towards 0.12 eV/Å. Atoms tagged 0 stayed where the potentials put them, and those tagged 2 moved as one body. The undoped stacks' and crystalline oxides' values were calculated beforehand in our DFT code, with the same PAW files. A threshold shift is the vacuum step of a blank, which is the same stack with a layer of HfO₂, less this stack's. The learned potential is poor for open 4f shells, so it melted Y in place of Dy, and only the DFT relaxation tells the two apart. There Dy is trivalent, with its 4f electrons held in the core, so their levels are left out of the gap.", "check_against_measurements": "This method missed its check: for six elements, differences between mean shifts were 0.32 V off, where 0.25 was allowed and predicting no change gives 0.44. That supports a large change's direction, and not its size. The other quantities are unchecked. Measured with Dy alone, in other stacks: about −0.25 V from a 1 nm cap, of which an unknown share reached the interface (Van Elshocht et al., Journal of Vacuum Science and Technology B 27, 209, 2009).", "limits": "There is no silicon channel, gate metal or fixed charge, and the layer was put at the interface by hand. The potentials have no explicit long-range electrostatics. PET-MAD's energies favour large dipoles more than r²SCAN's do, so it probably exaggerates differences between layers. The slab's free faces can set its gap. The melt's height is fixed by an assumed volume for each oxide, which the added thickness mostly repeats.", "note": "This is one small glass. Its step scatters from glass to glass by 0.6 to 1.2 V, depending on the layer, so only the mean of many is a prediction. A state's shares are as our DFT code divides it among the atoms, and another division would give other shares.", "caution": "Some of these results are doubtful; see the notes after them.", "zero_of_the_shifts": "The blank only adds HfO₂ to HfO₂, which should shift nothing, yet its vacuum step lies 0.26 ± 0.05 V from that of the stack with no layer, for an unknown cause. So the zero of these shifts is unsure by about that much, and those from the blank were mostly more negative than the measured ones.", "threshold_shift_of_all_cells_V": {"mean": -0.62, "standard_error": 0.06, "cells": 127, "mean_from_the_stack_with_no_layer": -0.359}, "r2SCAN": {"vacuum_step_hafnia_less_silica_eV": -1.661, "slab_gap_eV": 4.277, "highest_filled_state_shares": {"O": 0.96, "Si": 0.0, "Hf": 0.04, "La": 0.0, "Dy": 0.0}, "lowest_empty_state_shares": {"O": 0.32, "Si": 0.0, "Hf": 0.28, "La": 0.39, "Dy": 0.0}, "threshold_shift_V": 0.516, "largest_force_left_eV_per_angstrom": 0.226, "dopants": {"Dy": {"effective_coordination_number": 5.18, "oxygen_bond_angstrom": 2.257, "share_of_its_oxygens_on_Si": 0.7, "share_of_its_oxygens_on_Hf": 0.5}, "La": {"effective_coordination_number": 5.55, "oxygen_bond_angstrom": 2.448, "share_of_its_oxygens_on_Si": 0.41, "share_of_its_oxygens_on_Hf": 0.76}}, "Si_O_Si_bridges": 40, "oxygens_on_one_Si": 16, "O_O_bonds": 0}, "structure_from_the_learned_potentials": {"cell_angstrom": [10.5, 10.5, 29.0], "elements": "O O O O O O O O O Si O O Si Si O Si Si Si O O O O O O O Si O O O O O Si O O O O O O O O O O Si Si Si O Si O O O Si O O O Si Si O O Si Si Si O Si O Si Si O O Si O Si Si O Hf O O Hf Hf Hf O O Hf Hf O O O O Hf O O O O Hf Hf Hf Hf Hf O O O O Hf Hf O O O Hf O Hf O O O Hf Hf O O Hf O O Hf O Hf O O O Hf Hf O O O O O O Hf O O O O O O O O O O La O O O O O La O La O La La La Dy O O Dy O O O", "tags": "01101110110101000101001000100111001000011100110111111101000100000100111121112212122111121122111111222112222212221121222222121221111122122212111111111111111111111111", "positions_angstrom": [[2.528, 2.356, 7.736], [2.482, 7.955, 10.824], [9.56, 0.576, 10.391], [9.384, 2.866, 5.463], [8.933, 3.404, 14.349], [0.326, 5.107, 11.713], [6.485, 8.277, 13.24], [5.701, 1.542, 8.121], [2.53, 3.367, 12.239], [2.431, 8.676, 9.384], [9.777, 0.232, 5.733], [9.717, 9.583, 12.884], [1.121, 2.605, 8.51], [8.13, 1.085, 10.983], [4.651, 5.591, 5.193], [5.046, 5.304, 8.348], [5.757, 1.38, 6.508], [10.264, 9.866, 9.579], [10.267, 6.33, 7.549], [5.463, 0.747, 17.789], [6.161, 8.542, 7.851], [0.676, 4.146, 8.353], [4.901, 10.054, 12.471], [8.3, 8.687, 6.181], [2.06, 7.514, 8.334], [2.782, 2.344, 6.117], [0.465, 1.584, 12.714], [6.246, 7.569, 5.408], [6.214, 5.723, 7.316], [10.201, 8.55, 10.537], [1.379, 9.937, 9.287], [9.315, 5.482, 11.38], [2.756, 3.814, 5.43], [6.211, 10.37, 6.034], [7.481, 2.044, 9.853], [10.495, 1.789, 7.669], [9.468, 9.701, 8.187], [2.093, 6.323, 6.024], [4.251, 1.66, 5.895], [3.934, 9.171, 9.023], [1.237, 2.297, 10.11], [5.939, 8.389, 10.564], [6.706, 8.83, 6.354], [8.045, 3.649, 6.05], [0.128, 0.296, 13.65], [7.017, 1.268, 15.713], [3.29, 5.213, 6.012], [7.34, 10.256, 11.508], [8.204, 1.93, 12.358], [4.762, 6.629, 9.226], [1.695, 2.056, 11.676], [5.619, 4.027, 9.17], [5.061, 2.031, 10.736], [9.046, 6.964, 12.11], [1.117, 7.121, 7.063], [5.475, 1.437, 16.262], [1.428, 1.684, 5.469], [7.371, 4.934, 5.221], [9.78, 4.975, 8.315], [7.865, 3.339, 13.108], [6.162, 5.963, 5.71], [6.855, 2.518, 6.073], [9.676, 9.382, 6.617], [8.59, 4.231, 7.49], [10.389, 1.69, 6.037], [5.236, 8.198, 9.131], [3.717, 4.89, 7.542], [0.492, 8.458, 6.371], [6.162, 9.22, 11.922], [9.151, 5.398, 9.757], [5.92, 2.434, 9.464], [10.128, 8.175, 12.11], [3.556, 9.207, 23.807], [6.012, 4.755, 16.319], [1.188, 8.566, 16.993], [1.22, 5.899, 15.166], [1.807, 2.807, 23.376], [1.808, 8.056, 23.374], [4.982, 7.146, 14.467], [7.059, 6.766, 23.743], [3.508, 0.748, 20.072], [3.556, 5.392, 22.276], [5.308, 8.055, 23.375], [1.687, 5.627, 17.998], [6.35, 3.402, 13.638], [4.326, 5.389, 15.243], [3.555, 5.556, 20.216], [0.061, 0.142, 22.276], [10.455, 3.424, 16.687], [0.3, 8.029, 19.59], [0.055, 3.957, 23.8], [5.306, 9.522, 21.987], [1.711, 1.518, 19.615], [6.943, 9.714, 18.251], [5.207, 6.666, 19.584], [8.848, 2.232, 16.057], [8.942, 6.815, 19.572], [9.295, 5.68, 17.974], [0.058, 6.768, 23.743], [3.559, 1.517, 23.749], [1.808, 4.271, 21.985], [10.488, 9.573, 18.339], [1.18, 7.895, 15.13], [8.81, 9.526, 21.983], [1.81, 1.544, 21.795], [8.811, 6.797, 21.788], [8.807, 2.805, 23.369], [0.058, 9.209, 23.8], [8.671, 1.644, 19.713], [7.055, 3.955, 23.796], [5.304, 1.543, 21.789], [7.059, 1.516, 23.74], [0.253, 4.27, 18.533], [1.94, 6.778, 19.628], [5.307, 6.794, 21.791], [8.916, 0.696, 17.815], [5.306, 2.806, 23.37], [8.807, 4.274, 21.981], [8.813, 1.546, 21.787], [0.057, 5.391, 22.274], [1.81, 6.793, 21.791], [7.058, 0.139, 22.274], [0.005, 0.22, 20.093], [3.558, 3.958, 23.802], [8.615, 8.519, 18.402], [7.057, 5.391, 22.274], [3.558, 0.14, 22.28], [7.12, 6.013, 20.091], [3.407, 8.24, 15.162], [10.391, 2.751, 19.734], [0.067, 5.548, 20.181], [5.857, 8.471, 19.164], [1.81, 9.52, 21.983], [8.809, 8.058, 23.371], [7.174, 0.272, 20.076], [3.557, 6.766, 23.746], [0.058, 1.516, 23.746], [5.305, 4.272, 21.98], [1.601, 0.323, 18.02], [7.058, 9.207, 23.8], [7.321, 2.966, 19.423], [3.933, 6.927, 12.858], [6.813, 6.316, 15.295], [9.668, 7.868, 15.208], [4.597, 1.96, 12.863], [4.36, 0.761, 15.337], [1.41, 9.944, 14.186], [7.737, 3.816, 16.611], [2.652, 0.757, 11.849], [5.315, 5.464, 17.991], [7.874, 9.309, 14.858], [9.661, 0.691, 14.895], [9.236, 5.567, 15.554], [0.999, 7.664, 12.875], [5.175, 2.466, 19.558], [2.576, 4.296, 16.318], [3.526, 9.551, 17.258], [2.267, 5.803, 11.953], [8.195, 4.558, 12.085], [6.313, 9.037, 16.438], [2.918, 9.198, 12.615], [4.966, 2.974, 16.598], [3.403, 7.858, 18.929], [2.198, 3.129, 18.531]]}, "structure_after_r2SCAN": {"cell_angstrom": [10.5, 10.5, 29.0], "elements": "O O O O O O O O O Si O O Si Si O Si Si Si O O O O O O O Si O O O O O Si O O O O O O O O O O Si Si Si O Si O O O Si O O O Si Si O O Si Si Si O Si O Si Si O O Si O Si Si O Hf O O Hf Hf Hf O O Hf Hf O O O O Hf O O O O Hf Hf Hf Hf Hf O O O O Hf Hf O O O Hf O Hf O O O Hf Hf O O Hf O O Hf O Hf O O O Hf Hf O O O O O O Hf O O O O O O O O O O La O O O O O La O La O La La La Dy O O Dy O O O", "tags": "01101110110101000101001000100111001000011100110111111101000100000100111121112212122111121122111111222112222212221121222222121221111122122212111111111111111111111111", "positions_angstrom": [[2.528, 2.356, 7.736], [2.501, 8.136, 10.783], [9.661, 0.675, 10.329], [9.384, 2.866, 5.463], [9.115, 3.344, 14.093], [0.283, 5.076, 11.866], [6.655, 8.393, 13.106], [5.701, 1.542, 8.121], [2.531, 3.386, 12.364], [2.441, 8.735, 9.314], [9.777, 0.232, 5.733], [9.739, 9.616, 12.835], [1.121, 2.605, 8.51], [8.185, 1.145, 10.824], [4.651, 5.591, 5.193], [5.046, 5.304, 8.348], [5.757, 1.38, 6.508], [10.31, 9.926, 9.529], [10.267, 6.33, 7.549], [5.598, 0.963, 17.628], [6.161, 8.542, 7.851], [0.676, 4.146, 8.353], [5.041, 10.162, 12.443], [8.3, 8.687, 6.181], [2.06, 7.514, 8.334], [2.782, 2.344, 6.117], [0.49, 1.582, 12.657], [6.246, 7.569, 5.408], [6.214, 5.723, 7.316], [10.231, 8.612, 10.483], [1.4, 10.01, 9.172], [9.335, 5.514, 11.376], [2.756, 3.814, 5.43], [6.211, 10.37, 6.034], [7.595, 2.134, 9.69], [10.495, 1.789, 7.669], [9.468, 9.701, 8.187], [2.093, 6.323, 6.024], [4.251, 1.66, 5.895], [3.937, 9.206, 8.891], [1.292, 2.361, 10.121], [5.875, 8.426, 10.534], [6.706, 8.83, 6.354], [8.045, 3.649, 6.05], [0.184, 0.291, 13.583], [7.192, 1.414, 15.604], [3.29, 5.213, 6.012], [7.429, 10.268, 11.227], [8.095, 1.952, 12.224], [4.755, 6.636, 9.204], [1.737, 2.095, 11.676], [5.643, 4.046, 9.162], [5.228, 2.051, 10.717], [9.104, 7.013, 12.086], [1.117, 7.121, 7.063], [5.668, 1.662, 16.125], [1.428, 1.684, 5.469], [7.371, 4.934, 5.221], [9.78, 4.975, 8.315], [7.897, 3.36, 13.006], [6.162, 5.963, 5.71], [6.855, 2.518, 6.073], [9.676, 9.382, 6.617], [8.59, 4.231, 7.49], [10.389, 1.69, 6.037], [5.202, 8.203, 9.093], [3.717, 4.89, 7.542], [0.492, 8.458, 6.371], [6.257, 9.322, 11.799], [9.202, 5.416, 9.767], [6.005, 2.472, 9.406], [10.183, 8.23, 12.039], [3.756, 9.545, 23.492], [6.274, 4.958, 16.078], [1.408, 8.767, 16.798], [1.618, 5.942, 14.647], [2.007, 3.144, 23.062], [2.008, 8.393, 23.06], [5.129, 7.273, 14.226], [7.259, 7.104, 23.428], [3.687, 1.048, 19.778], [3.756, 5.729, 21.961], [5.507, 8.392, 23.06], [1.889, 5.893, 17.636], [6.446, 3.49, 13.688], [4.564, 5.488, 15.002], [3.734, 5.853, 19.899], [0.261, 0.48, 21.961], [10.687, 3.639, 16.382], [0.476, 8.321, 19.299], [0.255, 4.295, 23.485], [5.506, 9.86, 21.672], [1.904, 1.804, 19.303], [7.094, 9.983, 18.081], [5.419, 6.93, 19.299], [9.042, 2.33, 15.885], [9.124, 7.104, 19.225], [9.465, 5.943, 17.643], [0.258, 7.106, 23.428], [3.758, 1.855, 23.434], [2.008, 4.609, 21.67], [10.677, 9.863, 18.063], [1.393, 7.983, 14.98], [9.009, 9.864, 21.668], [2.009, 1.882, 21.48], [9.01, 7.134, 21.474], [9.007, 3.142, 23.055], [0.258, 9.547, 23.486], [8.857, 1.986, 19.427], [7.254, 4.293, 23.481], [5.504, 1.881, 21.474], [7.258, 1.854, 23.425], [0.405, 4.611, 18.186], [2.146, 7.08, 19.275], [5.507, 7.132, 21.476], [9.129, 0.981, 17.596], [5.505, 3.143, 23.055], [9.006, 4.612, 21.667], [9.013, 1.884, 21.472], [0.257, 5.728, 21.96], [2.01, 7.131, 21.477], [7.257, 0.477, 21.959], [0.21, 0.521, 19.797], [3.757, 4.296, 23.488], [8.806, 8.81, 18.004], [7.256, 5.729, 21.96], [3.757, 0.478, 21.966], [7.34, 6.254, 19.798], [3.566, 8.389, 14.917], [10.601, 3.06, 19.366], [0.268, 5.858, 19.847], [6.181, 8.724, 19.109], [2.01, 9.857, 21.668], [9.008, 8.396, 23.056], [7.406, 0.582, 19.809], [3.757, 7.104, 23.432], [0.258, 1.854, 23.432], [5.505, 4.61, 21.666], [1.76, 0.634, 17.69], [7.258, 9.545, 23.485], [7.477, 3.249, 19.066], [4.058, 7.021, 12.679], [7.069, 6.53, 15.069], [9.908, 7.835, 15.112], [4.695, 2.031, 12.803], [4.486, 1.071, 15.209], [1.502, 9.971, 14.079], [7.998, 4.013, 16.309], [2.744, 0.84, 11.807], [5.56, 5.695, 17.73], [8.028, 9.177, 14.866], [9.772, 0.66, 14.869], [9.462, 5.558, 15.08], [1.054, 7.752, 12.8], [5.287, 2.842, 19.251], [2.853, 4.331, 16.117], [3.689, 9.82, 16.932], [2.214, 5.695, 12.461], [8.144, 4.646, 12.046], [6.307, 9.212, 16.327], [3.046, 9.266, 12.48], [5.208, 3.199, 16.512], [3.671, 8.113, 18.611], [2.536, 3.396, 18.276]]}, "notes_on_the_results": {"known_limit": "Where our DFT code holds a lanthanide's 4f shell in the core, it uses pslibrary's PAW files with an added f projector. That projector was set by agreement with VASP, so a repeat in VASP isn't wholly independent. "}, "run_times": ["melt and quench of 2 cells with the learned potential PET-MAD, 64 runs (164 atoms): 2,838 to 6,521 s each on 4 vCPUs (AMD EPYC, Intel Xeon).", "r²SCAN relaxation in our DFT code, 127 runs (164 atoms): 148 to 838 s each on 16 vCPUs (AMD EPYC, Intel Xeon).", "HSE06 single point in our DFT code, 4 runs (164 atoms): 502 to 893 s each on 16 vCPUs (AMD EPYC, Intel Xeon)."]}